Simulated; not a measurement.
{"formula": "YZn4Ga3", "space_group": "P4/mmm", "property": "plasma frequency and Fermi velocity", "method": {"name": "r²SCAN", "program": "The DFT code and BoltzTraP2 26.3.1", "known_error": "In our tests on 28 metals, its plasma frequencies missed the measured ones by 13% in the median and were mostly too high, most of all in the magnets Fe and FeSn, at 1.7 and 2.6 times the measured."}, "notes": ["BoltzTraP2 interpolated the bands from 354 irreducible k-points. The sums over the Fermi surface are at 300 K, without spin–orbit coupling. The plasma frequency is Drude's, unscreened. All electrons are taken to have one mean free path λ, which isn't calculated. Correlations that make electrons heavier are left out."], "values": {"plasma_frequency_eV": 5.73, "rms_fermi_velocity_1e5_m_per_s": 10.2, "resistivity_times_mean_free_path_1e-16_ohm_m2": 16.0, "lowest_plasma_frequency_eV": 4.5, "highest_plasma_frequency_eV": 6.25, "resistivity_times_mean_free_path_along_best_axis_1e-16_ohm_m2": 13.7, "resistivity_times_mean_free_path_along_worst_axis_1e-16_ohm_m2": 24.1}, "structure": {"cell": {"a": 4.198, "c": 7.987}, "sites": [["Y", "1a", 0, 0, 0], ["Zn", "4i", 0, 0.5, 0.3221], ["Ga", "1b", 0, 0, 0.5], ["Ga", "2h", 0.5, 0.5, 0.1491]], "relaxed_in": "r²SCAN", "starting_structure": "a calculated one from the Alexandria database"}, "ground_state": {"method": "r²SCAN", "program": "dft", "energy_above_hull_meV_per_atom": 21, "magnetic_order": "none"}, "notes_on_the_results": {"notes": ["The plasma frequency is 6.25 eV in the ab plane and 4.50 along c, with a root mean square of 5.73. On their own k-mesh, these sums have 0.21 states per eV and atom at the Fermi level.", "The resistivity times λ is 13.7 × 10⁻¹⁶ Ω m² in the ab plane and 24.1 along c, with a harmonic mean of 16.0."]}, "run_times": {"this_property": ["r²SCAN single point with band energies, 2 runs (8 atoms, 300 k-points): 13 s (bands at 65 k-points) and 14 s (bands at 147 k-points) on 4 vCPUs (AMD EPYC).", "r²SCAN single point with band energies, 3 runs (8 atoms, 300 k-points): from 8 s (bands at 354 k-points) to 9 s (bands at 320 k-points) on 16 vCPUs (AMD EPYC), summing to 26 s.", "BoltzTraP2, band interpolation and Boltzmann transport, 3 runs (8 atoms, 4 bands): from 6 s (65 irreducible k-points) to 10 s (354 irreducible k-points) on 4 vCPUs (AMD EPYC), summing to 24 s.", "Together these used 10 vCPU-minutes."]}}